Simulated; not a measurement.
{"formula": "KFe(SO4)2·H2O", "space_group": "P2_1/m", "property": "phonon spectrum", "method": {"name": "harmonic phonons by finite displacements in r²SCAN+U", "program": "The DFT code for the forces and phonopy 4.13 for the interpolation, with our own scripts for the force constants and sums", "known_error": "In our tests of r²SCAN on magnetic insulators, mostly with a U, the highest optical frequency at Γ, without any longitudinal shift, was typically 1% from the measured one and at worst 35% (17 crystals), and the entropy, which lacks the spins' part, up to 22% too low (4)."}, "notes": ["The force constants are from frozen waves at 8 distinct wavevectors, on a superlattice that is at least 10 Å across.", "Its magnetic state has less symmetry than its space group, as has any distortion that comes with it, which can split modes, and where it makes two kinds of one named point, the softer is listed.", "The LO–TO splitting is from Born charges and ε∞ found by perturbation theory with PBEsol+U, on the crystal as relaxed in PBEsol+U, with a U of 3.5 eV on Fe, so the longitudinal modes and the highest frequency are less sure than the rest.", "The optical frequencies at Γ are without the shift of the longitudinal modes.", "The sums over the modes are given whether or not the crystal survives to each temperature, and leave out anharmonicity, thermal expansion and the spins' part.", "An instability between the calculated wavevectors could be missed, as could a weak one to a uniform strain.", "The Debye temperature is that of a Debye spectrum with the same mean frequency, and can lie far from the usual one, which rests on the sound waves.", "The dispersion's lines are in the reciprocal axes of the conventional cell, and run from Γ up to the wave that doubles the primitive cell. A point with * is interpolated, which is least sure for the lowest branches, and can make a real mode imaginary. At ζ = 0 the longitudinal modes have their shift for that direction. The moments make some equivalent directions unlike. Each line is only one of those, and its indices don't say which.", "Wavevectors q are in the reciprocal axes of the conventional cell.", "The remaining notes are on the crystal's structure and ground state.", "In our tests on oxides, the gap in r²SCAN with a U missed measured ones by 0.5 eV on average, and was about as often too wide as too narrow.", "r²SCAN+U can choose the wrong magnetic order, or give one to a crystal that really has none."], "structure": {"cell": {"a": 7.928, "b": 5.149, "c": 9.082, "beta": 102.76}, "sites": [["K", "2e", 0.0758, 0.25, 0.2151], ["Fe", "2e", 0.5892, 0.25, 0.2255], ["H", "4f", 0.3279, 0.596, 0.5001], ["S", "2e", 0.163, 0.25, 0.6553], ["S", "2e", 0.6567, 0.25, 0.8819], ["O", "2e", 0.2402, 0.25, 0.5226], ["O", "2e", 0.5604, 0.25, 0.0042], ["O", "2e", 0.6096, 0.25, 0.4542], ["O", "2e", 0.8426, 0.25, 0.9362], ["O", "2e", 0.9757, 0.25, 0.6216], ["O", "4f", 0.226, 0.0164, 0.7519], ["O", "4f", 0.3973, 0.5158, 0.2142]], "relaxed_in": "r²SCAN+U (U = 2.5 eV on Fe)", "starting_structure": "a measured one from the Crystallography Open Database"}, "values": {"has_imaginary_modes": false, "highest_frequency_cm-1": 3588, "optical_frequencies_at_gamma_cm-1": [45, 62, 68, 77, 81, 88, 96, 102, 106, 106, 111, 128, 130, 132, 137, 138, 144, 146, 153, 154, 160, 172, 181, 195, 197, 199, 204, 210, 216, 244, 245, 260, 261, 264, 288, 319, 323, 326, 405, 417, 421, 422, 442, 450, 452, 464, 473, 481, 485, 572, 577, 588, 593, 596, 599, 616, 621, 622, 625, 663, 666, 727, 748, 817, 824, 957, 959, 988, 1001, 1011, 1013, 1016, 1017, 1066, 1083, 1134, 1157, 1219, 1223, 1261, 1263, 1584, 1584, 3515, 3518, 3558, 3558], "highest_longitudinal_frequency_at_gamma_cm-1": 3576, "frequencies_at_zone_boundary_cm-1": {"q = (0, 0, 1/2)": [33, 36, 45, 48, 58, 64, 70, 75, 88, 95, 100, 103, 105, 120, 122, 129, 130, 132, 137, 140, 153, 157, 159, 160, 174, 188, 191, 195, 206, 208, 210, 216, 240, 243, 260, 261, 290, 293, 318, 326, 326, 420, 421, 422, 433, 445, 446, 453, 466, 470, 482, 486, 574, 583, 587, 596, 596, 599, 617, 621, 625, 627, 661, 667, 738, 751, 818, 824, 956, 959, 998, 1002, 1011, 1012, 1017, 1017, 1068, 1131, 1150, 1180, 1216, 1238, 1239, 1275, 1584, 1587, 3515, 3520, 3558, 3558], "q = (1/2, 0, 0)": [35, 42, 51, 52, 62, 62, 69, 74, 88, 91, 100, 107, 111, 118, 125, 126, 133, 135, 136, 145, 152, 154, 159, 160, 170, 183, 190, 202, 206, 207, 207, 214, 240, 243, 261, 261, 274, 292, 316, 326, 345, 406, 416, 421, 424, 441, 452, 452, 466, 472, 481, 485, 574, 583, 589, 592, 597, 598, 618, 620, 623, 629, 668, 671, 745, 746, 818, 824, 958, 958, 998, 1001, 1013, 1016, 1016, 1017, 1066, 1102, 1124, 1149, 1229, 1242, 1266, 1291, 1580, 1589, 3515, 3522, 3558, 3558], "q = (1/2, 0, 1/2)": [36, 39, 41, 42, 48, 64, 78, 83, 85, 99, 100, 111, 112, 116, 133, 133, 133, 135, 140, 144, 145, 147, 154, 158, 172, 186, 194, 197, 198, 203, 210, 213, 243, 246, 259, 263, 269, 290, 326, 326, 332, 418, 419, 422, 434, 439, 446, 453, 464, 471, 481, 486, 573, 578, 594, 595, 596, 600, 617, 620, 620, 629, 663, 672, 744, 764, 818, 824, 958, 958, 988, 1004, 1013, 1013, 1016, 1017, 1072, 1098, 1132, 1150, 1232, 1246, 1254, 1284, 1580, 1589, 3514, 3521, 3558, 3558], "q = (0, 1/2, 0)": [58, 58, 75, 75, 94, 94, 96, 96, 100, 100, 120, 120, 127, 127, 137, 138, 148, 148, 152, 152, 163, 163, 173, 173, 189, 189, 194, 195, 210, 210, 222, 222, 244, 244, 269, 269, 283, 283, 313, 313, 398, 398, 413, 413, 427, 427, 443, 443, 474, 474, 493, 493, 570, 570, 587, 587, 609, 609, 621, 621, 622, 622, 661, 661, 726, 726, 841, 841, 982, 982, 996, 996, 1011, 1011, 1048, 1048, 1103, 1103, 1155, 1155, 1226, 1226, 1245, 1245, 1571, 1571, 3503, 3503, 3588, 3588], "q = (0, 1/2, 1/2)": [60, 60, 79, 79, 82, 82, 95, 95, 105, 105, 119, 119, 124, 124, 138, 138, 142, 142, 159, 159, 168, 168, 177, 177, 189, 189, 194, 194, 209, 209, 222, 222, 243, 243, 269, 270, 279, 279, 314, 314, 394, 394, 414, 414, 430, 431, 444, 445, 477, 478, 493, 493, 570, 570, 587, 587, 607, 607, 620, 620, 623, 623, 660, 660, 724, 724, 841, 841, 983, 983, 996, 996, 1010, 1010, 1047, 1048, 1101, 1101, 1159, 1159, 1225, 1225, 1246, 1246, 1571, 1571, 3503, 3503, 3587, 3587], "q = (1/2, 1/2, 1/2)": [64, 64, 80, 80, 84, 84, 102, 102, 113, 113, 121, 122, 130, 130, 132, 132, 143, 143, 156, 156, 162, 162, 169, 169, 188, 188, 193, 193, 210, 210, 222, 223, 242, 243, 269, 269, 281, 281, 311, 312, 393, 394, 414, 414, 431, 431, 445, 445, 479, 479, 491, 491, 570, 570, 586, 586, 606, 606, 617, 617, 625, 625, 660, 660, 725, 725, 841, 841, 982, 982, 997, 997, 1014, 1014, 1046, 1046, 1104, 1104, 1147, 1147, 1231, 1231, 1245, 1245, 1570, 1570, 3503, 3503, 3587, 3587], "q = (1/2, 1/2, 0)": [65, 65, 82, 82, 84, 84, 102, 102, 108, 108, 118, 118, 130, 130, 131, 131, 142, 142, 159, 159, 165, 165, 173, 173, 186, 186, 190, 191, 210, 210, 224, 224, 244, 244, 269, 269, 279, 280, 313, 313, 397, 397, 413, 413, 427, 427, 444, 444, 476, 476, 491, 491, 570, 570, 586, 586, 609, 609, 619, 619, 623, 623, 661, 661, 727, 728, 841, 841, 983, 983, 996, 996, 1013, 1013, 1047, 1047, 1103, 1103, 1145, 1145, 1234, 1234, 1242, 1242, 1571, 1571, 3503, 3503, 3587, 3587]}, "dispersion_cm-1": {"(ζ, 0, 0)": {"ζ = 0": [0, 0, 0, 45, 61, 68, 77, 81, 88, 96, 102, 106, 106, 111, 130, 132, 134, 137, 138, 144, 146, 153, 160, 160, 175, 181, 195, 197, 199, 208, 210, 216, 244, 246, 260, 261, 274, 288, 319, 326, 344, 406, 417, 421, 423, 442, 450, 452, 464, 473, 481, 485, 577, 580, 589, 593, 596, 599, 616, 621, 625, 627, 666, 670, 737, 748, 817, 824, 957, 959, 998, 1001, 1013, 1015, 1016, 1017, 1066, 1091, 1134, 1159, 1223, 1245, 1263, 1286, 1584, 1586, 3515, 3522, 3558, 3558], "ζ = 1/4*": [29, 31, 41, 42, 52, 68, 72, 80, 86, 95, 99, 100, 113, 114, 128, 131, 134, 137, 137, 145, 146, 154, 159, 160, 172, 183, 192, 199, 202, 208, 210, 215, 243, 244, 260, 262, 274, 290, 318, 326, 345, 406, 416, 421, 423, 442, 451, 452, 465, 473, 481, 485, 575, 581, 590, 592, 596, 598, 617, 621, 624, 628, 667, 670, 740, 748, 817, 824, 957, 959, 998, 1001, 1013, 1015, 1016, 1017, 1066, 1096, 1130, 1154, 1226, 1243, 1265, 1289, 1582, 1588, 3515, 3522, 3558, 3558], "ζ = 1/2": [35, 42, 51, 52, 62, 62, 69, 74, 88, 91, 100, 107, 111, 118, 125, 126, 133, 135, 136, 145, 152, 154, 159, 160, 170, 183, 190, 202, 206, 207, 207, 214, 240, 243, 261, 261, 274, 292, 316, 326, 345, 406, 416, 421, 424, 441, 452, 452, 466, 472, 481, 485, 574, 583, 589, 592, 597, 598, 618, 620, 623, 629, 668, 671, 745, 746, 818, 824, 958, 958, 998, 1001, 1013, 1016, 1016, 1017, 1066, 1102, 1124, 1149, 1229, 1242, 1266, 1291, 1580, 1589, 3515, 3522, 3558, 3558]}, "(0, ζ, 0)": {"ζ = 0": [0, 0, 0, 45, 64, 68, 77, 81, 88, 98, 102, 106, 106, 115, 128, 130, 132, 137, 139, 144, 146, 153, 154, 160, 172, 181, 197, 199, 202, 204, 213, 216, 244, 245, 260, 264, 288, 313, 319, 323, 352, 405, 417, 421, 422, 442, 450, 452, 464, 481, 485, 494, 572, 577, 588, 593, 596, 599, 621, 621, 622, 625, 663, 666, 727, 748, 824, 836, 959, 979, 988, 1001, 1011, 1013, 1017, 1066, 1083, 1130, 1134, 1157, 1219, 1223, 1261, 1263, 1584, 1584, 3515, 3518, 3558, 3576], "ζ = 1/4*": [36, 49, 59, 76, 86, 91, 94, 98, 98, 104, 106, 109, 120, 124, 127, 128, 138, 139, 146, 146, 157, 160, 169, 172, 177, 180, 191, 197, 200, 211, 215, 225, 234, 248, 254, 277, 283, 302, 313, 322, 368, 403, 416, 417, 420, 436, 442, 462, 466, 476, 487, 494, 570, 574, 585, 591, 601, 604, 621, 623, 625, 625, 662, 663, 723, 738, 834, 840, 970, 992, 993, 994, 1006, 1010, 1035, 1059, 1090, 1121, 1146, 1154, 1220, 1224, 1254, 1255, 1577, 1577, 3509, 3509, 3573, 3584], "ζ = 1/2": [58, 58, 75, 75, 94, 94, 96, 96, 100, 100, 120, 120, 127, 127, 137, 138, 148, 148, 152, 152, 163, 163, 173, 173, 189, 189, 194, 195, 210, 210, 222, 222, 244, 244, 269, 269, 283, 283, 313, 313, 398, 398, 413, 413, 427, 427, 443, 443, 474, 474, 493, 493, 570, 570, 587, 587, 609, 609, 621, 621, 622, 622, 661, 661, 726, 726, 841, 841, 982, 982, 996, 996, 1011, 1011, 1048, 1048, 1103, 1103, 1155, 1155, 1226, 1226, 1245, 1245, 1571, 1571, 3503, 3503, 3588, 3588]}, "(0, 0, ζ)": {"ζ = 0": [0, 0, 0, 45, 61, 68, 77, 81, 89, 96, 102, 106, 111, 111, 128, 130, 132, 137, 138, 144, 146, 153, 154, 160, 177, 181, 195, 197, 199, 205, 210, 216, 244, 248, 260, 261, 288, 298, 319, 325, 326, 416, 417, 421, 422, 450, 450, 452, 464, 473, 481, 485, 576, 577, 592, 593, 596, 599, 616, 621, 625, 626, 664, 666, 737, 748, 817, 824, 957, 959, 999, 1001, 1012, 1013, 1016, 1017, 1066, 1134, 1145, 1176, 1220, 1223, 1261, 1263, 1584, 1588, 3515, 3520, 3558, 3558], "ζ = 1/4*": [21, 23, 36, 46, 58, 62, 75, 79, 93, 95, 96, 101, 113, 114, 129, 130, 132, 132, 134, 140, 153, 154, 155, 160, 175, 186, 193, 196, 203, 207, 209, 216, 244, 244, 260, 261, 289, 296, 318, 325, 326, 417, 420, 422, 427, 447, 449, 452, 465, 472, 481, 486, 574, 580, 589, 595, 596, 599, 616, 621, 625, 627, 662, 666, 736, 751, 817, 824, 957, 959, 998, 1002, 1011, 1013, 1016, 1017, 1067, 1132, 1148, 1178, 1218, 1229, 1250, 1271, 1584, 1587, 3515, 3520, 3558, 3558], "ζ = 1/2": [33, 36, 45, 48, 58, 64, 70, 75, 88, 95, 100, 103, 105, 120, 122, 129, 130, 132, 137, 140, 153, 157, 159, 160, 174, 188, 191, 195, 206, 208, 210, 216, 240, 243, 260, 261, 290, 293, 318, 326, 326, 420, 421, 422, 433, 445, 446, 453, 466, 470, 482, 486, 574, 583, 587, 596, 596, 599, 617, 621, 625, 627, 661, 667, 738, 751, 818, 824, 956, 959, 998, 1002, 1011, 1012, 1017, 1017, 1068, 1131, 1150, 1180, 1216, 1238, 1239, 1275, 1584, 1587, 3515, 3520, 3558, 3558]}}, "density_of_states": {"bin_width_cm-1": 200, "percent_of_modes": [31, 15, 17, 11, 6, 9, 4, 2, 0, 0, 0, 0, 0, 0, 0, 0, 0, 4]}, "mean_frequency_cm-1": 635, "mean_frequency_by_element_cm-1": {"K": 114, "Fe": 246, "H": 1669, "S": 678, "O": 496}, "debye_temperature_of_the_mean_frequency_K": 1218, "widest_gap_cm-1": 1914, "branch_groups": [{"branches": 52, "range_cm-1": [0, 494], "kinetic_energy_percent": {"O": 64, "K": 12, "Fe": 11}}, {"branches": 6, "range_cm-1": [569, 610], "kinetic_energy_percent": {"O": 74, "S": 25}}, {"branches": 4, "range_cm-1": [616, 632], "kinetic_energy_percent": {"O": 70, "S": 24}}, {"branches": 2, "range_cm-1": [659, 672], "kinetic_energy_percent": {"O": 74, "S": 23}}, {"branches": 2, "range_cm-1": [722, 764], "kinetic_energy_percent": {"H": 78, "O": 20}}, {"branches": 2, "range_cm-1": [817, 841], "kinetic_energy_percent": {"H": 86, "O": 12}}, {"branches": 12, "range_cm-1": [956, 1180], "kinetic_energy_percent": {"O": 71, "S": 28}}, {"branches": 4, "range_cm-1": [1216, 1291], "kinetic_energy_percent": {"O": 56, "S": 44}}, {"branches": 2, "range_cm-1": [1570, 1589], "kinetic_energy_percent": {"H": 92}}, {"branches": 2, "range_cm-1": [3503, 3522], "kinetic_energy_percent": {"H": 96}}, {"branches": 2, "range_cm-1": [3558, 3588], "kinetic_energy_percent": {"H": 92}}], "zero_point_energy_meV_per_atom": 118.0, "vibrational_free_energy_meV_per_atom": {"50 K": 118, "100 K": 116, "200 K": 107, "298 K": 91, "600 K": 15, "1000 K": -136}, "vibrational_entropy_J_per_K_mol_atoms": {"50 K": 1.7, "100 K": 5.4, "200 K": 12.2, "298 K": 17.7, "600 K": 30.4, "1000 K": 41.4}, "isochoric_heat_capacity_J_per_K_mol_atoms": {"50 K": 3.4, "100 K": 7.4, "200 K": 12.3, "298 K": 15.5, "600 K": 20.4, "1000 K": 22.5}, "isochoric_specific_heat_at_298_K_J_per_g_K": 0.762, "mean_on_site_force_constant_N_per_m": {"K": 34, "Fe": 265, "H": 270, "S": 1215, "O": 389}, "rms_displacement_along_one_axis_at_298_K_Å": {"K": 0.143, "Fe": 0.097, "H": 0.235, "S": 0.099, "O": 0.134}, "rms_displacement_along_one_axis_at_0_K_Å": {"K": 0.065, "Fe": 0.043, "H": 0.159, "S": 0.044, "O": 0.067}, "rms_displacement_by_axis_at_298_K_Å": {"K": {"a": 0.123, "b": 0.153, "c": 0.155}, "Fe": {"a": 0.105, "b": 0.082, "c": 0.101}, "H": {"a": 0.246, "b": 0.261, "c": 0.196}, "S": {"a": 0.099, "b": 0.084, "c": 0.114}, "O": {"a": 0.132, "b": 0.131, "c": 0.136}}}, "ground_state": {"method": "r²SCAN+U", "program": "dft", "energy_above_hull_meV_per_atom": 0, "magnetic_order": "antiferromagnetic"}, "notes_on_the_results": {"notes": ["The zone's boundary is listed only where a wave doubles the cell. The softest mode there has 56% of its kinetic energy on O, 15% on S, 14% on Fe and 13% on K, and moves the atoms mostly along b. H moves furthest.", "The forces are those of its calculated antiferromagnetic order at 0 K."]}, "run_times": {"this_property": ["r²SCAN+U single point, 415 runs (spin-polarised): from 17 s (60 atoms, 32 k-points) to 4.1 min (120 atoms, 16 k-points) on 16 vCPUs, summing to 5.3 h.", "PBEsol+U single point, 2 runs (60 atoms, spin-polarised): 9 s (16 k-points) and 29 s (60 k-points) on 16 vCPUs (AMD EPYC).", "PBEsol+U relaxation (60 atoms, 16 k-points, spin-polarised, 9 steps): 40 s on 16 vCPUs (AMD EPYC).", "PBEsol+U single point with band energies, 2 runs (60 atoms, 60 k-points, spin-polarised): 66 s (bands at 69 k-points) and 67 s (bands at 38 k-points) on 16 vCPUs (AMD EPYC).", "PBEsol+U DFPT permittivity and Born charges with their ground state (60 atoms, 24 k-points, further k-points of its own for the field's response, spin-polarised): 2.3 min on 16 vCPUs (AMD EPYC).", "phonopy, phonon spectrum and thermal properties from given force constants (30 atoms): 14 s on 4 vCPUs (AMD EPYC).", "phonopy, phonon density of states from given force constants (30 atoms): 6 s on 4 vCPUs (AMD EPYC).", "phonopy, phonon dispersion from given force constants (30 atoms): 2 s on 4 vCPUs (AMD EPYC).", "Together these used 86 vCPU-hours."]}}